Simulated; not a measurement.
{"formula": "Cm2PoO2", "space_group": "I4/mmm", "property": "orbital make-up of the electronic states", "method": {"name": "r²SCAN, with Löwdin's projections of the states", "program": "our DFT code", "known_error": "In our tests on 61 crystals, our DFT code and VASP agreed within 0.05 eV on a centre and 1 point on a share nine times in ten, but another choice of orbitals often changes a share by 10 to 60% of itself, and typically moves a centre by 0.1 eV, or by 0.3 for an early metal's d and 0.7 for a metal's p."}, "notes": ["Our DFT code projects the states on free atoms' orbitals, made orthogonal by Löwdin's method, and our own script averages over energy, so counts and shares are approximate.", "A shell's centre is the mean energy of the middle 80% of its filled states, over all its element's atoms, and its marks are the means around their 10% and 90% points. Its count includes its share of the bonds, so a formally empty shell has one too.", "What a shell has below the lowest energy that is counted, as in the 2s bands of N, O and F, is left out, so its count can be short.", "Energies are from the valence-band top, and states are counted down to −12 eV. A shell may have gaps between its marks, so its centre is a mean and needn't be a level. Weight in a distant band can pull a mark far out, and the centre too.", "In reality the 5f states of Cm are much changed by spin–orbit coupling and by correlation, which are left out, so their figures are only a rough guide.", "The shares of the highest filled and the lowest empty state are means over any states that are degenerate with them. Those within 0.3 eV can differ, since a flatter band nearby can outweigh that state.", "The rest of the states lies in shells that aren't named, such as most elements' outer s, or in no orbital, as between the atoms. Most metals' empty p shells aren't projected on, so their neighbours' counts and shares take in part of that weight.", "The d shell of Cm is wide enough to take in part of the neighbours' states, so its weight in the filled states can be too high.", "These states are calculated without spin–orbit coupling, which would split Po 6p, and could mix or swap the make-up of the band edges.", "The remaining notes are on the crystal's structure and ground state.", "Rough estimates, from structures that learned potentials relaxed, put some other structures of this formula higher, and DFT didn't calculate them.", "Nearly all the compounds of Cm and Po from which the hull is built are copies of like elements' compounds, so a missing competing phase is likelier than usual.", "The ground state's two gaps alone don't show whether spin–orbit coupling has inverted the bands.", "Without spin–orbit coupling, the gap in r²SCAN of a compound of Pb, Bi or Po can be far wider than the real one, as it is in PbTe and Bi₂Te₃.", "With spin–orbit coupling a gap in r²SCAN is usually too narrow, unless the bands are inverted, so it needn't be nearer the real one than the gap without.", "r²SCAN can choose the wrong magnetic order, or give one to a crystal that really has none."], "caution": "The crystal's structure or ground state is in some doubt; see the notes after the results.", "structure": {"cell": {"a": 4.045, "c": 12.941}, "sites": [["Cm", "4e", 0, 0, 0.3388], ["Po", "2a", 0, 0, 0], ["O", "4d", 0, 0.5, 0.25]], "relaxed_in": "r²SCAN", "starting_structure": "a guess, made by putting other elements into another crystal's structure, with its cell estimated from like compounds, by learned potentials and a fit to DFT's volumes"}, "values": {"filled_shells": {"Cm 6d": {"electrons_per_atom": 1.3, "centre_eV": -4.02, "lower_mark_eV": -5.5, "upper_mark_eV": -1.6}, "Cm 5f": {"electrons_per_atom": 7.1, "centre_eV": -2.91, "lower_mark_eV": -4.1, "upper_mark_eV": -2.3}, "Po 6p": {"electrons_per_atom": 4.5, "centre_eV": -2.11, "lower_mark_eV": -3.7, "upper_mark_eV": -0.7}, "O 2p": {"electrons_per_atom": 4.8, "centre_eV": -4.55, "lower_mark_eV": -5.6, "upper_mark_eV": -2.4}}, "shares_within_0.3_eV_of_the_valence_band_top_percent": {"Po 6p": 74, "Cm 6d": 15, "Cm 5f": 5, "O 2p": 5, "the rest": 1}, "shares_within_0.3_eV_of_the_conduction_band_bottom_percent": {"Cm 6d": 67, "O 2p": 5, "Cm 5f": 2, "Po 6p": 1, "the rest": 26}, "shares_of_the_highest_filled_state_percent": {"Po 6p": 74, "Cm 6d": 16, "Cm 5f": 5, "O 2p": 4}, "shares_of_the_lowest_empty_state_percent": {"Cm 6d": 61, "O 2p": 7, "Cm 5f": 1, "the rest": 31}}, "ground_state": {"method": "r²SCAN", "program": "our DFT code", "energy_above_hull_meV_per_atom": 0, "magnetic_order": "antiferromagnetic"}, "notes_on_the_results": {"notes": ["The remaining notes are on the crystal's structure and ground state.", "In rougher runs, whose k-points may differ, another magnetic order lies only 2.8 meV per Cm above the one that is given, and has a gap in r²SCAN that is about 0.4 eV wider."]}, "run_times": {"this_property": ["Our DFT code, r²SCAN single point with density of states (10 atoms, 108 k-points, 980-point k-mesh for the density of states, spin-polarised): 23 s on 16 vCPUs (AMD EPYC)."]}}